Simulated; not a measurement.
{"material": "Nb6Zn7", "space_group": "R-3m (166)", "method": "Plane-wave PAW DFT in our DFT code, on a perfect, fully ordered crystal, which may really be disordered, or stable only at another pressure or temperature. The main method, r²SCAN, relaxed it at 0 K within its space group, and searched its primitive cell for a lower electronic or magnetic state. Its Fermi surface is in r²SCAN, PBEsol, LAK (the meta-GGA of Lebeda, Aschebrock and Kümmel), HSE06 and r²SCAN with spin–orbit coupling, all from that structure and any moments, with no further search. Spin–orbit coupling is left out unless it's named. The interpolated bands were cut into sheets at a row of energies, for a thermal mean at 295 K, and Chambers's formula was summed over the electrons' semiclassical orbits on them, without magnetic breakdown. Except in any section on phonons, the scattering isn't calculated. Every state is assumed to have either the same mean free path λ or the same relaxation time, whose size then cancels from the weak-field Hall coefficient. In r²SCAN, PBEsol, LAK and r²SCAN with spin–orbit coupling the sheets are the program's coarser ones, since the run with the usual ones failed. The Hall tensors for assumed scattering in r²SCAN, PBEsol, LAK and r²SCAN with spin–orbit coupling, at 295 K, and any bands' parts of them, come instead from further runs, in which our own code summed the weak-field limit of Chambers's formula over the sheets' triangles, with no orbits. Those sheets were cut at the usual accuracy.", "definitions": "The Hall tensor R is that of E = (R B) × J, and is negative for electrons. Its mean is a third of its trace. The Hall density is 1/|eR|, from that mean, and counts the carriers only for a single round pocket. ρλ is the resistivity times an equal path, and its mean is that of the mean conductivity. The Hall mobility is the size of the mean R over the mean resistivity, so in an anisotropic metal it mixes directions. It's left out where the anisotropy is extreme, or puts it above the mobility for every choice of axes. The ballistic conductance is per area of the named plane. x lies along a, y in the plane of a and b, and z at right angles to both.", "tests": "Our tests, as shares of a Hall tensor's largest component (or of 0.5e-10 m³/C, if that is more), for assumed scattering: in the main method, finer meshes and sheets moved about 4,000 metals' tensors at 0 K by a median 0.3%, about one in 100 by over 10%, and the worst by 56%. Our own sum over the triangles stands in for the orbits where the usual sheets failed, where ρλ differs over tenfold between directions, or where the tensors at 0 and 295 K lie very far apart. In PBEsol, VASP with BoltzTraP2 repeated 131 cells of up to 8 atoms within a median 2.5% for equal paths and 5% for equal times, though a tenth were over about 20% off, and the worst 73%. The finer settings moved the mean transverse magnetoresistance at 100 T nm by a median 0.3% of itself and up to 20%, where it's over 0.001%. HSE06's k-mesh is twice as coarse as the others', and neither it nor the phonons' meshes were tested.", "lab_check": "Our Hall coefficients missed their lab check, which was fixed beforehand for equal paths. In 15 nonmagnetic compounds at room temperature, two of them silicides and none an aluminide, the main method's differed from the measured ones by a median 59%, with one sign wrong, and 5 of 14 elements' signs were wrong too. For equal times the compounds' differed by 57%, with no sign wrong. With the phonons' own scattering they differed by 39%, with no sign wrong, in the 14 that gave a value. Most of the measurements are of films or were read off figures, and three doubtful ones were left out. Other studies of three of our worst misses, which we looked for only afterwards, differ from those used by up to tenfold and lie nearer to ours, so these figures may overstate our errors up to twofold.", "series": ["The Nb–Zn system: Hall coefficients"], "doubts": ["Some of these results are doubtful; see the notes after them."], "with_the_phonons'_scattering": "Its phonons weren't calculated, so its stability is unchecked too.", "Hall_coefficient_at_295_K_for_assumed_scattering_1e-10_m3_C": {"r²SCAN": {"equal_mean_free_paths": {"field along a": 6.54, "field along c": -29.0, "mean": -5.31}, "equal_relaxation_times": {"field along a": 5.44, "field along c": -30.3, "mean": -6.48}}, "PBEsol": {"equal_mean_free_paths": {"field along a": 5.5, "field along c": -21.7, "mean": -3.55}, "equal_relaxation_times": {"field along a": 3.31, "field along c": -27.3, "mean": -6.89}}, "LAK": {"equal_mean_free_paths": {"field along a": 5.05, "field along c": -25.8, "mean": -5.22}, "equal_relaxation_times": {"field along a": 6.86, "field along c": -24.8, "mean": -3.69}}, "HSE06": {"equal_mean_free_paths": {"field along a": 5.37, "field along c": -27.4, "mean": -5.55}, "equal_relaxation_times": {"field along a": 7.38, "field along c": -20.9, "mean": -2.05}}, "r²SCAN with spin–orbit coupling": {"equal_mean_free_paths": {"field along a": 6.26, "field along c": -29.2, "mean": -5.54}, "equal_relaxation_times": {"field along a": 5.62, "field along c": -30.8, "mean": -6.5}}}, "its_mean_for_equal_paths": {"sign": "All 5 methods with a value have it negative, though they share that assumption.", "range_across_methods_1e-10_m3_C": 2.0, "as_percent_of_their_mean_size": 40.0}, "from_that_mean": {"r²SCAN": {"sign": "as of electrons", "Hall_density_1e22_per_cm3": 1.18, "Hall_density_per_atom": 0.181, "Hall_mobility_for_each_nm_of_path_cm2_V_s": 1.68}, "PBEsol": {"sign": "as of electrons", "Hall_density_1e22_per_cm3": 1.76, "Hall_density_per_atom": 0.271, "Hall_mobility_for_each_nm_of_path_cm2_V_s": 1.22}, "LAK": {"sign": "as of electrons", "Hall_density_1e22_per_cm3": 1.2, "Hall_density_per_atom": 0.184, "Hall_mobility_for_each_nm_of_path_cm2_V_s": 1.62}, "HSE06": {"sign": "as of electrons", "Hall_density_1e22_per_cm3": 1.12, "Hall_density_per_atom": 0.173, "Hall_mobility_for_each_nm_of_path_cm2_V_s": 1.64}, "r²SCAN with spin–orbit coupling": {"sign": "as of electrons", "Hall_density_1e22_per_cm3": 1.13, "Hall_density_per_atom": 0.174, "Hall_mobility_for_each_nm_of_path_cm2_V_s": 1.74}}, "by_band_in_r²SCAN_for_equal_paths": {"about": "The bands near the Fermi level, upwards in energy, but for those with next to no part. Two that a screw axis sticks together on a face of the zone count as one.", "bands": [{"percent_of_the_conductivity": 0.0, "part_of_the_mean_Hall_coefficient_1e-10_m3_C": 0.01}, {"percent_of_the_conductivity": 0.2, "part_of_the_mean_Hall_coefficient_1e-10_m3_C": 0.115}, {"percent_of_the_conductivity": 49.6, "part_of_the_mean_Hall_coefficient_1e-10_m3_C": 17.9}, {"percent_of_the_conductivity": 50.1, "part_of_the_mean_Hall_coefficient_1e-10_m3_C": -23.4}, {"percent_of_the_conductivity": 0.0, "part_of_the_mean_Hall_coefficient_1e-10_m3_C": -0.015}]}, "magnetoresistance": {"about": "The rise of the resistivity in a field, in % and to no finer than 0.001, for equal paths. It depends only on the field times the path. A mean is over fields and currents along x, y and z. These values have no lab check.", "transverse_mean": {"r²SCAN": {"100 T nm": 5.3, "1000 T nm": 130.0}, "PBEsol": {"100 T nm": 6.0, "1000 T nm": 140.0}, "LAK": {"100 T nm": 4.7, "1000 T nm": 120.0}, "HSE06": {"100 T nm": 4.5, "1000 T nm": 120.0}, "r²SCAN with spin–orbit coupling": {"100 T nm": 5.0, "1000 T nm": 130.0}}, "longitudinal_mean": {"r²SCAN": {"100 T nm": 2.6, "1000 T nm": 36.0}, "PBEsol": {"100 T nm": 2.9, "1000 T nm": 42.0}, "LAK": {"100 T nm": 2.2, "1000 T nm": 34.0}, "HSE06": {"100 T nm": 2.0, "1000 T nm": 30.0}, "r²SCAN with spin–orbit coupling": {"100 T nm": 2.3, "1000 T nm": 35.0}}, "in_r²SCAN_at_100_T_nm": {"field along x": {"current along x": 3.1, "current along y": 5.7, "current along z": 4.3}, "field along y": {"current along x": 5.8, "current along y": 3.0, "current along z": 4.2}, "field along z": {"current along x": 5.9, "current along y": 5.9, "current along z": 1.6}}}, "Fermi_surface": {"r²SCAN": {"rho_lambda_1e-16_ohm_m2": {"along a": 36.7, "along c": 24.6, "mean": 31.6}, "mean_speed_1e5_m_s": 3.43, "ballistic_conductance_1e15_S_m2": {"(0001)": 0.263, "(10-10)": 0.211, "(11-20)": 0.209, "(10-11)": 0.216}}, "PBEsol": {"rho_lambda_1e-16_ohm_m2": {"along a": 32.8, "along c": 24.0, "mean": 29.2}, "mean_speed_1e5_m_s": 2.89, "ballistic_conductance_1e15_S_m2": {"(0001)": 0.279, "(10-10)": 0.234, "(11-20)": 0.232, "(10-11)": 0.239}}, "LAK": {"rho_lambda_1e-16_ohm_m2": {"along a": 38.7, "along c": 24.3, "mean": 32.3}, "mean_speed_1e5_m_s": 3.65, "ballistic_conductance_1e15_S_m2": {"(0001)": 0.265, "(10-10)": 0.203, "(11-20)": 0.201, "(10-11)": 0.207}}, "HSE06": {"rho_lambda_1e-16_ohm_m2": {"along a": 42.1, "along c": 24.2, "mean": 33.8}, "mean_speed_1e5_m_s": 4.38, "ballistic_conductance_1e15_S_m2": {"(0001)": 0.26, "(10-10)": 0.188, "(11-20)": 0.186, "(10-11)": 0.193}}, "r²SCAN with spin–orbit coupling": {"rho_lambda_1e-16_ohm_m2": {"along a": 37.1, "along c": 24.8, "mean": 31.9}, "mean_speed_1e5_m_s": 3.4, "ballistic_conductance_1e15_S_m2": {"(0001)": 0.261, "(10-10)": 0.209, "(11-20)": 0.207, "(10-11)": 0.214}}}, "at_0_K": {"Hall_coefficient_1e-10_m3_C": {"r²SCAN": {"equal_mean_free_paths": {"field along a": 7.44, "field along c": -48.5, "mean": -11.2}, "equal_relaxation_times": {"field along a": 6.21, "field along c": -44.9, "mean": -10.8}}}, "largest_change_of_a_component_with_finer_meshes_and_sheets_in_r²SCAN": {"equal_mean_free_paths": {"1e-10_m3_C": 0.034, "percent_of_the_largest_component": 0.1}, "equal_relaxation_times": {"1e-10_m3_C": 0.072, "percent_of_the_largest_component": 0.2}}}, "copper_calculated_likewise": {"Hall_coefficient_at_295_K_1e-10_m3_C": {"with_the_phonons'_scattering": {"r²SCAN": -0.399, "PBEsol": -0.389, "RPBE": -0.477}, "equal_mean_free_paths": {"r²SCAN": -0.357, "PBEsol": -0.358, "LAK": -0.35, "HSE06": -0.375}, "equal_relaxation_times": {"r²SCAN": -0.452, "PBEsol": -0.453, "LAK": -0.444, "HSE06": -0.472}}, "transverse_magnetoresistance_at_100_T_nm_percent": {"r²SCAN": 0.027, "PBEsol": 0.027, "LAK": 0.027, "HSE06": 0.028}}, "structure_in_r²SCAN": {"conventional_cell": {"lengths_A": [5.0483, 5.0483, 27.2677], "angles_deg": [90.0, 90.0, 120.0]}, "primitive_vectors_A": [[2.5242, 1.4573, 9.0892], [-2.5242, 1.4573, 9.0892], [0.0, -2.9147, 9.0892]], "fractional_sites": [["Nb", 0.1649, 0.1649, 0.1649], ["Nb", 0.8351, 0.8351, 0.8351], ["Nb", 0.3508, 0.3508, 0.3508], ["Nb", 0.6492, 0.6492, 0.6492], ["Nb", 0.4554, 0.4554, 0.4554], ["Nb", 0.5446, 0.5446, 0.5446], ["Zn", 0.0, 0.0, 0.0], ["Zn", 0.906, 0.4137, 0.906], ["Zn", 0.906, 0.906, 0.4137], ["Zn", 0.4137, 0.906, 0.906], ["Zn", 0.094, 0.5863, 0.094], ["Zn", 0.5863, 0.094, 0.094], ["Zn", 0.094, 0.094, 0.5863]]}, "notes_on_the_results": {"doubts": ["In HSE06 the program warned of a possible lower state, with a gap or unpaired spins, though true metals can get that warning too. None was searched for.", "In r²SCAN its bands' parts of the mean Hall coefficient for equal paths nearly cancel, so unequal scattering could change even its sign."]}, "run_times": ["r²SCAN relaxation of the crystal, with a search for lower electronic states, in our DFT code (13 atoms): 443 s on 32 vCPUs (Intel Xeon).", "r²SCAN Fermi sheets at 295 K, with their orbits in a magnetic field, in our DFT code, in which at least one calculation stopped for want of memory: 159 s on 16 vCPUs (AMD EPYC).", "r²SCAN Fermi sheets at 295 K, with their orbits in a magnetic field, in our DFT code (13 atoms): 142 s on 16 vCPUs (Intel Xeon).", "r²SCAN Fermi sheets at 0 K, with their orbits in a magnetic field, in our DFT code, 2 runs (13 atoms): 56 to 81 s each on 16 vCPUs (AMD EPYC, Intel Xeon).", "PBEsol Fermi sheets at 295 K, with their orbits in a magnetic field, in our DFT code, in which at least one calculation stopped for want of memory: 197 s on 16 vCPUs (AMD EPYC).", "PBEsol Fermi sheets at 295 K, with their orbits in a magnetic field, in our DFT code (13 atoms): 70 s on 16 vCPUs (AMD EPYC).", "LAK Fermi sheets at 295 K, with their orbits in a magnetic field, in our DFT code, in which at least one calculation stopped for want of memory: 208 s on 16 vCPUs (AMD EPYC).", "LAK Fermi sheets at 295 K, with their orbits in a magnetic field, in our DFT code (13 atoms): 43 s on 16 vCPUs (AMD EPYC).", "HSE06 Fermi sheets at 295 K, with their orbits in a magnetic field, in our DFT code (13 atoms): 470 s on 16 vCPUs (Intel Xeon).", "r²SCAN with spin–orbit coupling Fermi sheets at 295 K, with their orbits in a magnetic field, in our DFT code, in which at least one calculation stopped for want of memory: 712 s on 16 vCPUs (Intel Xeon).", "r²SCAN with spin–orbit coupling Fermi sheets at 295 K, with their orbits in a magnetic field, in our DFT code (13 atoms): 259 s on 16 vCPUs (Intel Xeon).", "r²SCAN Fermi sheets at 295 K, for the sum over their triangles, in our DFT code (13 atoms): 444 s on 16 vCPUs (Intel Xeon).", "PBEsol Fermi sheets at 295 K, for the sum over their triangles, in our DFT code, in which at least one calculation stopped for want of memory: 93 s on 16 vCPUs (AMD EPYC).", "PBEsol Fermi sheets at 295 K, for the sum over their triangles, in our DFT code (13 atoms): 1,744 s on 32 vCPUs (Intel Xeon).", "LAK Fermi sheets at 295 K, for the sum over their triangles, in our DFT code (13 atoms): 351 s on 16 vCPUs (AMD EPYC).", "r²SCAN with spin–orbit coupling Fermi sheets at 295 K, for the sum over their triangles, in our DFT code, in which at least one calculation stopped for want of memory: 836 s on 16 vCPUs (Intel Xeon).", "r²SCAN with spin–orbit coupling Fermi sheets at 295 K, for the sum over their triangles, in our DFT code (13 atoms): 860 s on 32 vCPUs (AMD EPYC)."]}